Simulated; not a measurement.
{"material": "amorphous Si₀.₉Ba₀.₁O₁.₉ on 4H-SiC", "family": "amorphous insulators on GaN and silicon carbide", "design": {"channel": "4H-SiC", "host": "Si", "guest": "Ba", "share": 0.1, "nitrogen": 0}, "what": "one cell of amorphous Si₀.₉Ba₀.₁O₁.₉", "formula": "Ba4O74Si35", "method": "Quenched from the melt with the learned potential PET-MAD, which also gave the vibrations, and relaxed with its cell in r²SCAN (our DFT code). The gap with vibrations is from one snapshot, so its difference from the gap at rest is noisy. A gap is at Γ. It passes over one filled level for every 20 anions, and up to as many empty ones that are spread over fewer than ten atoms. The optical permittivity is from r²SCAN in VASP.", "check_against_measurements": {"summary": "Barriers for holes were compared with 18 photoemission values from three groups, mostly of simple oxides on GaN. A change of insulator within one group's values was 0.63 eV off, against 1.03 eV for predicting no change, but among the metal oxides alone it was hardly better than predicting no change. Barriers for electrons failed the same check (1.6 eV off, no better than no change), and oxynitrides, the interface's own dipole and the other properties are unchecked.", "properties": {"barrier for holes": {"bar": "missed, with an error in a change of 0.63 eV, where 0.5 was allowed and predicting no change gives 1.03", "least_change_taken_as_resolved": "0.65 eV"}}, "failed": {"barrier for electrons": "an error in a change of 1.63 eV, against a bar of 0.50 and 1.60 for predicting no change"}}, "known_limit": "Against 12 measured cases on GaN and SiC, ten of this method's conduction edges were within about 0.8 eV, as often high as low. MgO's was about 3 eV too low, and that of an oxide of Al and Ti 1.5 eV too high. So a change in the barrier for electrons between insulators was no better than predicting none.", "caveats": ["By our own rule, a cell is partly crystallised if its cations' strongest Bragg peak is over half a perfect crystal's. Glassy ones have 0.15 to 0.4 of it, and some lie between.", "The hybrid's gaps of these glasses can miss those of real films by about 2 eV either way. Silica's is 9.9 eV against a measured 8.9 (Afanas'ev and Stesmans, 2000), and MgO's barriers on GaN are 2.3 eV for holes and 0.1 for electrons, against a measured 1.2 and 2.8 (Supardan and colleagues, 2019)."], "quench_ps": 13.8, "partly_crystallised": false, "density_g_cm3": 2.753, "optical_permittivity_zz": 2.337, "gap_ev": {"r2scan": 4.79, "hse06": 5.92, "dielectric_dependent_pbe0": 8.483, "dielectric_dependent_pbe0_with_vibrations": 8.275}, "cations": {"Ba": {"anions_around": 6.0, "median_bond_angstrom": 2.876}, "Si": {"anions_around": 4.029, "median_bond_angstrom": 1.624}}, "largest_force_left_ev_angstrom": 0.05, "structure_from_learned_potential": {"lattice_angstrom": [[11.834, 0.0, 0.0], [0.0, 11.834, 0.0], [0.0, 0.0, 11.834]], "sites_fractional": [["Si", 0.8752, 0.4375, 0.035], ["Si", 0.9307, 0.779, 0.1124], ["Si", 0.1248, 0.9353, 0.7471], ["Ba", 0.5073, 0.425, 0.4129], ["Si", 0.1321, 0.7889, 0.5349], ["O", 0.5414, 0.1699, 0.2495], ["O", 0.9769, 0.9056, 0.0777], ["O", 0.9665, 0.3207, 0.3949], ["Si", 0.324, 0.2886, 0.7615], ["O", 0.6612, 0.9097, 0.826], ["O", 0.0131, 0.4593, 0.0321], ["O", 0.7447, 0.0455, 0.4703], ["Si", 0.7317, 0.4466, 0.842], ["O", 0.4809, 0.9897, 0.3691], ["O", 0.0061, 0.1306, 0.1066], ["O", 0.87, 0.9563, 0.8772], ["O", 0.4221, 0.638, 0.9809], ["O", 0.4338, 0.5967, 0.7016], ["O", 0.5976, 0.1432, 0.6206], ["Ba", 0.1157, 0.24, 0.9743], ["O", 0.0725, 0.8614, 0.4377], ["Si", 0.2929, 0.7191, 0.3611], ["Ba", 0.4535, 0.3429, 0.0347], ["Si", 0.0548, 0.0081, 0.1181], ["O", 0.9165, 0.7476, 0.9696], ["O", 0.3802, 0.0597, 0.6156], ["Si", 0.2472, 0.2509, 0.2614], ["O", 0.1313, 0.4969, 0.2186], ["O", 0.2012, 0.252, 0.7056], ["Si", 0.311, 0.55, 0.7378], ["O", 0.3308, 0.1486, 0.2994], ["Si", 0.1021, 0.5472, 0.5706], ["Si", 0.0922, 0.1849, 0.6563], ["O", 0.4186, 0.7733, 0.3584], ["O", 0.0075, 0.469, 0.6291], ["O", 0.6689, 0.3351, 0.8987], ["O", 0.9339, 0.1038, 0.3686], ["Si", 0.0892, 0.5562, 0.1017], ["O", 0.8622, 0.3029, 0.9945], ["Si", 0.5721, 0.5861, 0.6775], ["O", 0.7236, 0.6291, 0.2754], ["Si", 0.2869, 0.6696, 0.9602], ["O", 0.0357, 0.848, 0.801], ["Si", 0.9155, 0.372, 0.6611], ["Si", 0.7966, 0.1096, 0.3649], ["O", 0.775, 0.0411, 0.6894], ["O", 0.1954, 0.769, 0.2808], ["O", 0.1603, 0.0056, 0.0237], ["O", 0.6404, 0.6988, 0.9066], ["Si", 0.4633, 0.1607, 0.5963], ["Si", 0.4747, 0.9457, 0.0608], ["O", 0.0105, 0.6602, 0.1223], ["O", 0.0611, 0.6785, 0.5738], ["O", 0.7965, 0.5086, 0.9469], ["O", 0.6748, 0.2196, 0.0849], ["O", 0.2725, 0.3683, 0.3383], ["Si", 0.4546, 0.1225, 0.3467], ["O", 0.421, 0.276, 0.6632], ["O", 0.5829, 0.0243, 0.0865], ["O", 0.8358, 0.4101, 0.7629], ["O", 0.2633, 0.8011, 0.9903], ["O", 0.6211, 0.8322, 0.2807], ["O", 0.8285, 0.4611, 0.1595], ["O", 0.2619, 0.6426, 0.8277], ["O", 0.1102, 0.9691, 0.2402], ["O", 0.3718, 0.005, 0.9953], ["O", 0.7805, 0.4554, 0.373], ["O", 0.6063, 0.9207, 0.5868], ["Si", 0.2573, 0.9365, 0.961], ["Si", 0.0299, 0.1982, 0.3959], ["Si", 0.6771, 0.032, 0.5902], ["O", 0.0875, 0.1757, 0.5199], ["O", 0.5044, 0.8427, 0.9791], ["O", 0.8206, 0.7648, 0.7775], ["O", 0.6086, 0.441, 0.2225], ["O", 0.2376, 0.9449, 0.8254], ["O", 0.0811, 0.0622, 0.7182], ["Si", 0.6405, 0.1171, 0.1695], ["Si", 0.5396, 0.713, 0.9962], ["Si", 0.6859, 0.7366, 0.203], ["Si", 0.9136, 0.8266, 0.8621], ["O", 0.429, 0.8965, 0.1795], ["O", 0.6134, 0.718, 0.6973], ["O", 0.1245, 0.2081, 0.3007], ["O", 0.5915, 0.5376, 0.557], ["O", 0.2553, 0.7418, 0.4915], ["O", 0.3056, 0.5831, 0.3391], ["O", 0.9843, 0.2595, 0.7002], ["O", 0.3202, 0.426, 0.793], ["O", 0.2068, 0.5852, 0.0332], ["O", 0.2235, 0.5397, 0.6337], ["Si", 0.7287, 0.4941, 0.25], ["Si", 0.7592, 0.0097, 0.8208], ["Ba", 0.4224, 0.8589, 0.6362], ["Si", 0.8348, 0.344, 0.4241], ["O", 0.8287, 0.3468, 0.56], ["O", 0.1694, 0.8734, 0.6341], ["O", 0.2656, 0.2833, 0.1325], ["O", 0.791, 0.7842, 0.1346], ["O", 0.6317, 0.5113, 0.7789], ["O", 0.9647, 0.7992, 0.2557], ["Si", 0.4921, 0.8721, 0.2982], ["Si", 0.6858, 0.775, 0.7998], ["O", 0.3418, 0.2347, 0.8825], ["O", 0.4693, 0.1997, 0.4587], ["Si", 0.08, 0.8499, 0.3002], ["O", 0.7382, 0.124, 0.8953], ["Si", 0.7423, 0.2385, 0.9665], ["Si", 0.2036, 0.4881, 0.3329], ["O", 0.7429, 0.0679, 0.2444], ["O", 0.7585, 0.2419, 0.3747], ["O", 0.1234, 0.5075, 0.4414], ["O", 0.5853, 0.6883, 0.1205]]}, "structure_after_r2scan": {"lattice_angstrom": [[11.461, -0.02, -0.161], [-0.02, 11.886, -0.128], [-0.161, -0.128, 12.03]], "sites_fractional": [["Si", 0.8726, 0.4213, 0.0406], ["Si", 0.9361, 0.7781, 0.1106], ["Si", 0.1275, 0.9442, 0.7362], ["Ba", 0.5116, 0.4191, 0.4113], ["Si", 0.143, 0.7951, 0.526], ["O", 0.5367, 0.184, 0.2501], ["O", 0.9307, 0.9226, 0.1147], ["O", 0.9586, 0.324, 0.4095], ["Si", 0.3349, 0.2907, 0.7613], ["O", 0.6601, 0.9031, 0.8251], ["O", 0.0152, 0.4366, 0.0408], ["O", 0.7535, 0.0345, 0.4688], ["Si", 0.7327, 0.4407, 0.8435], ["O", 0.4963, 0.9967, 0.3589], ["O", 0.0091, 0.1386, 0.1131], ["O", 0.8744, 0.9605, 0.8836], ["O", 0.4085, 0.6377, 0.9825], ["O", 0.4344, 0.6144, 0.7231], ["O", 0.6075, 0.1337, 0.6165], ["Ba", 0.1164, 0.228, 0.9692], ["O", 0.0873, 0.8632, 0.424], ["Si", 0.3183, 0.7222, 0.3682], ["Ba", 0.4504, 0.3608, 0.04], ["Si", 0.0362, 0.0103, 0.1206], ["O", 0.9824, 0.7805, 0.9772], ["O", 0.3812, 0.059, 0.6134], ["Si", 0.2456, 0.2551, 0.2584], ["O", 0.1289, 0.5109, 0.2239], ["O", 0.2078, 0.2594, 0.7005], ["Si", 0.3111, 0.5522, 0.7427], ["O", 0.3251, 0.1497, 0.3008], ["Si", 0.1056, 0.5538, 0.5663], ["Si", 0.0968, 0.1918, 0.6483], ["O", 0.4487, 0.773, 0.3699], ["O", 0.0064, 0.4818, 0.6262], ["O", 0.6629, 0.3288, 0.8892], ["O", 0.934, 0.1086, 0.3645], ["Si", 0.0749, 0.5499, 0.1041], ["O", 0.8577, 0.29, 0.9908], ["Si", 0.5701, 0.5873, 0.6844], ["O", 0.7296, 0.6221, 0.2638], ["Si", 0.2686, 0.6655, 0.9603], ["O", 0.0315, 0.8575, 0.7781], ["Si", 0.9146, 0.3838, 0.6592], ["Si", 0.7928, 0.1088, 0.3681], ["O", 0.7821, 0.0243, 0.6891], ["O", 0.2318, 0.7821, 0.2811], ["O", 0.1178, 0.9864, 0.006], ["O", 0.6279, 0.6981, 0.9105], ["Si", 0.4689, 0.1577, 0.595], ["Si", 0.4584, 0.942, 0.0713], ["O", 0.9676, 0.6323, 0.1051], ["O", 0.0687, 0.6863, 0.5627], ["O", 0.7926, 0.4974, 0.9564], ["O", 0.6637, 0.2173, 0.0766], ["O", 0.2792, 0.3748, 0.3311], ["Si", 0.4555, 0.1265, 0.3452], ["O", 0.4341, 0.2719, 0.6671], ["O", 0.5662, 0.0271, 0.0936], ["O", 0.8455, 0.4132, 0.7703], ["O", 0.2454, 0.7968, 0.986], ["O", 0.642, 0.8332, 0.2756], ["O", 0.8235, 0.4357, 0.1634], ["O", 0.2423, 0.6322, 0.8307], ["O", 0.1219, 0.9705, 0.2276], ["O", 0.3428, 0.9997, 0.0199], ["O", 0.7611, 0.4483, 0.3694], ["O", 0.6076, 0.9115, 0.576], ["Si", 0.234, 0.9302, 0.9616], ["Si", 0.0292, 0.2055, 0.3968], ["Si", 0.6837, 0.0206, 0.5848], ["O", 0.0964, 0.1774, 0.5144], ["O", 0.4901, 0.846, 0.9806], ["O", 0.8289, 0.7544, 0.8132], ["O", 0.5946, 0.4425, 0.21], ["O", 0.2363, 0.948, 0.827], ["O", 0.0846, 0.0713, 0.7107], ["Si", 0.6311, 0.1242, 0.1687], ["Si", 0.5265, 0.7162, 0.9983], ["Si", 0.6905, 0.7306, 0.1957], ["Si", 0.9314, 0.8363, 0.8679], ["O", 0.4323, 0.8817, 0.1864], ["O", 0.6298, 0.7128, 0.7008], ["O", 0.1184, 0.2248, 0.3008], ["O", 0.5695, 0.5385, 0.5636], ["O", 0.2723, 0.7475, 0.4933], ["O", 0.3173, 0.5862, 0.3448], ["O", 0.984, 0.2673, 0.6824], ["O", 0.3335, 0.4285, 0.7894], ["O", 0.191, 0.586, 0.0363], ["O", 0.2302, 0.5429, 0.6314], ["Si", 0.7222, 0.4868, 0.243], ["Si", 0.7593, 0.004, 0.8186], ["Ba", 0.4302, 0.8634, 0.6598], ["Si", 0.8225, 0.3465, 0.4321], ["O", 0.8137, 0.3693, 0.564], ["O", 0.1761, 0.883, 0.6258], ["O", 0.2639, 0.2815, 0.1315], ["O", 0.7925, 0.766, 0.1168], ["O", 0.6339, 0.509, 0.779], ["O", 0.0074, 0.777, 0.2351], ["Si", 0.51, 0.8721, 0.3009], ["Si", 0.689, 0.7681, 0.8125], ["O", 0.3475, 0.2385, 0.8808], ["O", 0.471, 0.198, 0.4608], ["Si", 0.1087, 0.8526, 0.2899], ["O", 0.7258, 0.1178, 0.8873], ["Si", 0.7315, 0.2315, 0.9599], ["Si", 0.2087, 0.4944, 0.3335], ["O", 0.736, 0.0763, 0.2453], ["O", 0.7473, 0.2366, 0.3939], ["O", 0.1282, 0.5081, 0.4409], ["O", 0.576, 0.6909, 0.1204]]}, "run_times": ["r²SCAN and HSE06 on the channel's crystal in our DFT code (8 atoms): 8 s on 16 vCPUs (Intel Xeon).", "melt, quench and vibrations of the glass with PET-MAD, 6 runs (113 atoms): 2,093 to 2,197 s each on 4 vCPUs (AMD EPYC).", "r²SCAN relaxation of the glass in our DFT code, 6 runs (113 atoms): 228 to 357 s each on 16 vCPUs (AMD EPYC, Intel Xeon).", "levels of the glass in our DFT code, once with HSE06 and twice with dielectric-dependent PBE0, 6 runs (113 atoms): 229 to 503 s each on 16 vCPUs (AMD EPYC, Intel Xeon).", "melt and quench of the insulator on the channel with PET-MAD, 10 runs (287 atoms): 700 to 5,873 s each on 16 vCPUs (AMD EPYC, Intel Xeon).", "r²SCAN relaxation of the stack in our DFT code, 10 runs (383 atoms): 205 to 491 s each on 16 vCPUs (Intel Xeon)."]}